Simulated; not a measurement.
{"series": "Binding of L, with a charge of −1, to give Ce(IV) with 2 × L, at a net charge of +2", "what_changes": "the ligand L", "about": "These values are gathered from the members' own records, and the series may have further members that aren't given here. A pair of members is compared in the methods that have both. The methods disagree on it if two put it in opposite orders, each by more than any stated margin, and it's otherwise too close to tell if one is within that margin. Signs are counted likewise. A percentage is null where the mean size is within the margin. Agreement between methods doesn't show that they're right.", "quantities": [{"quantity": "log₁₀ K of binding, with 12 outer waters", "methods_and_checks": ["Single points in def2-TZVPD and SMD water, with any CCSD(T) in a local approximation (DLPNO) and near its basis limit, on B3LYP-D4's structures and vibrations of the lowest forms that a learned potential proposed, at 25 °C. Any CCSD(T) has ωB97M-V's outer waters. All methods share their arrangements, which scatter by about 6 kJ/mol a solute, so small differences between members may be chance. Against 553 binding constants that were measured, or follow from measured constants, ωB97M-V's values with 12 outer waters were 2.5 powers of ten off on average (50% of their mean size), with a mean error of +1.8. The other methods' average misses were: PBE0-D3(BJ) 3.3, r²SCAN-D4 2.9, CCSD(T) 2.5 (on 131). Between like-charged cases that differ only in the ion or the ligand, the 2741 changes were off by 67% of their measured mean size, and 92% of the 1754 of a power of ten or more had the right sign. Within one oxidation state, the 2708 changes were off by 67% of their measured mean size, and 92% of the 1736 of a power of ten or more had the right sign. The check of ωB97M-V, whose marks were 2 powers of ten, 50% and 85%, was missed."], "members": [{"member": "acetate, as C₂H₃O₂⁻", "note": "[Ce(C₂H₄O₂)(OH)(H₂O)₇]³⁺ + C₂H₃O₂⁻ ⇌ [Ce(C₂H₃O₂)₂(H₂O)₆]²⁺ + 2 H₂O.", "ωB97M-V": 5.8, "PBE0-D3(BJ)": 3.6, "r²SCAN-D4": 6.5}, {"member": "chloride, as Cl⁻", "note": "[CeCl(H₂O)₇]³⁺ + Cl⁻ ⇌ [CeCl₂(H₂O)₆]²⁺ + H₂O.", "ωB97M-V": -1.6, "PBE0-D3(BJ)": -0.5, "r²SCAN-D4": -0.4}, {"member": "fluoride, as F⁻", "note": "[CeF(H₂O)₇]³⁺ + F⁻ ⇌ [CeF₂(H₂O)₆]²⁺ + H₂O.", "ωB97M-V": 8.5, "PBE0-D3(BJ)": 8.4, "r²SCAN-D4": 8.2}, {"member": "glycinate, as C₂H₄NO₂⁻", "note": "[Ce(C₂H₅NO₂)(OH)(H₂O)₅]³⁺ + C₂H₄NO₂⁻ ⇌ [Ce(C₂H₅NO₂)₂(OH)₂(H₂O)₄]²⁺.", "ωB97M-V": 7.4, "PBE0-D3(BJ)": 8.1, "r²SCAN-D4": 8.6}, {"member": "peroxide, as HO₂⁻", "note": "[Ce(HO₂)(H₂O)₇]³⁺ + HO₂⁻ ⇌ [Ce(HO₂)₂(H₂O)₅]²⁺ + 2 H₂O.", "ωB97M-V": 11.0, "PBE0-D3(BJ)": 13.6, "r²SCAN-D4": 12.0}, {"member": "phosphate, as H₂PO₄⁻", "note": "[Ce(H₂PO₄)(H₂O)₈]³⁺ + H₂PO₄⁻ ⇌ [Ce(H₂PO₄)₂(H₂O)₇]²⁺ + H₂O.", "ωB97M-V": 6.5, "PBE0-D3(BJ)": 7.6, "r²SCAN-D4": 6.9}, {"member": "silicate, as H₃SiO₄⁻", "note": "[Ce(H₃SiO₄)(H₂O)₇]³⁺ + H₃SiO₄⁻ ⇌ [Ce(H₃SiO₄)₂(H₂O)₆]²⁺ + H₂O.", "ωB97M-V": 9.2, "PBE0-D3(BJ)": 9.8, "r²SCAN-D4": 8.3}], "agreement": {"margin": 0.5, "all methods": {"on_each_member's_sign": {"agree": 6, "disagree": 0, "too_close_to_tell": 1}, "on_each_pair's_order": {"agree": 16, "disagree": 0, "too_close_to_tell": 5}}, "PBE0-D3(BJ) against ωB97M-V": {"on_each_member's_sign": {"agree": 6, "disagree": 0, "too_close_to_tell": 1}, "on_each_pair's_order": {"agree": 19, "disagree": 0, "too_close_to_tell": 2}, "mean_difference": 0.543, "mean_absolute_difference_as_percent_of_the_mean_size": 16.8, "mean_absolute_difference_in_changes_between_members_as_percent_of_their_mean_size": 37.1}, "r²SCAN-D4 against ωB97M-V": {"on_each_member's_sign": {"agree": 6, "disagree": 0, "too_close_to_tell": 1}, "on_each_pair's_order": {"agree": 17, "disagree": 0, "too_close_to_tell": 4}, "mean_difference": 0.471, "mean_absolute_difference_as_percent_of_the_mean_size": 11.4, "mean_absolute_difference_in_changes_between_members_as_percent_of_their_mean_size": 21.2}}}, {"quantity": "log₁₀ K of binding, with no outer waters", "methods_and_checks": ["Single points in def2-TZVPD and SMD water, with any CCSD(T) in a local approximation (DLPNO) and near its basis limit, on B3LYP-D4's structures and vibrations of the lowest forms that a learned potential proposed, at 25 °C. Each species' form was chosen by ωB97M-V, allowing for outer waters, and so needn't be its lowest without them, or in another method. Against 553 binding constants that were measured, or follow from measured constants, ωB97M-V's values with no outer waters were 9.3 powers of ten off on average (185% of their mean size), with a mean error of +9.3. The other methods' average misses were: PBE0-D3(BJ) 10.0, r²SCAN-D4 10.1, LC-ωPBE-D3(BJ) 10.4, CCSD(T) 9.1 (on 188). Between like-charged cases that differ only in the ion or the ligand, the 2741 changes were off by 121% of their measured mean size, and 93% of the 1754 of a power of ten or more had the right sign. Within one oxidation state, the 2708 changes were off by 120% of their measured mean size, and 93% of the 1736 of a power of ten or more had the right sign. The check of ωB97M-V, whose marks were 2 powers of ten, 50% and 85%, was missed."], "members": [{"member": "acetate, as C₂H₃O₂⁻", "note": "[Ce(C₂H₄O₂)(OH)(H₂O)₇]³⁺ + C₂H₃O₂⁻ ⇌ [Ce(C₂H₃O₂)₂(H₂O)₆]²⁺ + 2 H₂O.", "ωB97M-V": 14.4, "PBE0-D3(BJ)": 13.4, "r²SCAN-D4": 16.6, "LC-ωPBE-D3(BJ)": 12.9}, {"member": "chloride, as Cl⁻", "note": "[CeCl(H₂O)₇]³⁺ + Cl⁻ ⇌ [CeCl₂(H₂O)₆]²⁺ + H₂O.", "ωB97M-V": 10.1, "PBE0-D3(BJ)": 11.5, "r²SCAN-D4": 11.9, "LC-ωPBE-D3(BJ)": 10.8}, {"member": "fluoride, as F⁻", "note": "[CeF(H₂O)₇]³⁺ + F⁻ ⇌ [CeF₂(H₂O)₇]²⁺.", "ωB97M-V": 23.3, "PBE0-D3(BJ)": 22.7, "r²SCAN-D4": 25.2, "LC-ωPBE-D3(BJ)": 21.8}, {"member": "glycinate, as C₂H₄NO₂⁻", "note": "[Ce(C₂H₅NO₂)(OH)(H₂O)₅]³⁺ + C₂H₄NO₂⁻ ⇌ [Ce(C₂H₅NO₂)₂(OH)₂(H₂O)₄]²⁺.", "ωB97M-V": 13.3, "PBE0-D3(BJ)": 14.7, "r²SCAN-D4": 15.4, "LC-ωPBE-D3(BJ)": 13.0}, {"member": "peroxide, as HO₂⁻", "note": "[Ce(HO₂)(H₂O)₇]³⁺ + HO₂⁻ ⇌ [Ce(HO₂)₂(H₂O)₅]²⁺ + 2 H₂O.", "ωB97M-V": 21.5, "PBE0-D3(BJ)": 23.1, "r²SCAN-D4": 23.9, "LC-ωPBE-D3(BJ)": 22.8}, {"member": "phosphate, as H₂PO₄⁻", "note": "[Ce(H₂PO₄)(H₂O)₈]³⁺ + H₂PO₄⁻ ⇌ [Ce(H₂PO₄)₂(H₂O)₇]²⁺ + H₂O.", "ωB97M-V": 12.7, "PBE0-D3(BJ)": 14.1, "r²SCAN-D4": 14.3, "LC-ωPBE-D3(BJ)": 13.7}, {"member": "silicate, as H₃SiO₄⁻", "note": "[Ce(H₃SiO₄)(H₂O)₇]³⁺ + H₃SiO₄⁻ ⇌ [Ce(H₃SiO₄)₂(H₂O)₆]²⁺ + H₂O.", "ωB97M-V": 20.0, "PBE0-D3(BJ)": 21.2, "r²SCAN-D4": 21.0, "LC-ωPBE-D3(BJ)": 20.8}], "agreement": {"margin": 0.5, "all methods": {"on_each_member's_sign": {"agree": 7, "disagree": 0}, "on_each_pair's_order": {"agree": 17, "disagree": 4}}, "PBE0-D3(BJ) against ωB97M-V": {"on_each_member's_sign": {"agree": 7, "disagree": 0}, "on_each_pair's_order": {"agree": 18, "disagree": 2, "too_close_to_tell": 1}, "mean_difference": 0.771, "mean_absolute_difference_as_percent_of_the_mean_size": 7.5, "mean_absolute_difference_in_changes_between_members_as_percent_of_their_mean_size": 18.8}, "r²SCAN-D4 against ωB97M-V": {"on_each_member's_sign": {"agree": 7, "disagree": 0}, "on_each_pair's_order": {"agree": 21, "disagree": 0}, "mean_difference": 1.86, "mean_absolute_difference_as_percent_of_the_mean_size": 11.3, "mean_absolute_difference_in_changes_between_members_as_percent_of_their_mean_size": 8.9}, "LC-ωPBE-D3(BJ) against ωB97M-V": {"on_each_member's_sign": {"agree": 7, "disagree": 0}, "on_each_pair's_order": {"agree": 17, "disagree": 3, "too_close_to_tell": 1}, "mean_difference": 0.0714, "mean_absolute_difference_as_percent_of_the_mean_size": 6.2, "mean_absolute_difference_in_changes_between_members_as_percent_of_their_mean_size": 22.7}}}, {"quantity": "the product's shortest bond from the centre to that ligand, in Å", "methods_and_checks": ["B3LYP-D4 in C-PCM water, with no outer waters. Each species' form was chosen by ωB97M-V, allowing for outer waters, and so needn't be its lowest without them, or in another method."], "members": [{"member": "acetate, as C₂H₃O₂⁻", "note": "In [Ce(C₂H₃O₂)₂(H₂O)₆]²⁺.", "B3LYP-D4": 2.418}, {"member": "chloride, as Cl⁻", "note": "In [CeCl₂(H₂O)₆]²⁺.", "B3LYP-D4": 2.603}, {"member": "fluoride, as F⁻", "note": "In [CeF₂(H₂O)₇]²⁺.", "B3LYP-D4": 2.08}, {"member": "glycinate, as C₂H₄NO₂⁻", "note": "In [Ce(C₂H₅NO₂)₂(OH)₂(H₂O)₄]²⁺.", "B3LYP-D4": 2.412}, {"member": "peroxide, as HO₂⁻", "note": "In [Ce(HO₂)₂(H₂O)₅]²⁺.", "B3LYP-D4": 2.183}, {"member": "phosphate, as H₂PO₄⁻", "note": "In [Ce(H₂PO₄)₂(H₂O)₇]²⁺.", "B3LYP-D4": 2.195}, {"member": "silicate, as H₃SiO₄⁻", "note": "In [Ce(H₃SiO₄)₂(H₂O)₆]²⁺.", "B3LYP-D4": 2.113}]}]}